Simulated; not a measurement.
{"formula": "CrCoSi", "space_group": "Pnma", "property": "vacancy", "of": {"defect": "Co vacancy", "charge": 0}, "method": {"name": "r²SCAN supercell, relaxed in a fixed cell", "program": "dft", "known_error": "In 25 pure metals the vacancy's energy was 0.3 eV from the measured one on average and up to 1.1 eV off, and five vacancies other than O's in compounds with a gap were 0.2 to 1.1 eV too low; no alloy or metallic compound was checked, and of magnetic compounds only two oxides, whose O vacancies were 0.3 and 0.9 eV too high."}, "notes": ["It is in an antiferromagnetic supercell of 96 atoms that repeats every 11.5 Å.", "In the compound the chemical potential of Co is at most its element's, and wherever it is lower, the vacancy costs less by as much.", "Only the neutral defect was calculated, though in a crystal with a gap a charged one may cost less.", "The remaining notes are on the crystal's structure and ground state.", "In an intermetallic compound, boride, carbide or silicide of a transition metal, the gap in r²SCAN can be too wide as well as too narrow.", "r²SCAN can choose the wrong magnetic order, or give one to a crystal that really has none."], "values": {"formation_energy_with_its_atom_put_in_its_element_eV": 2.19, "the_same_with_no_atom_moved_eV": 2.42, "element_as": "ferromagnetic fcc Co (space group Fm-3m, lower in r²SCAN than its usual form)", "change_of_net_moment_muB": null}, "structure": {"cell": {"a": 5.824, "b": 3.672, "c": 6.71}, "sites": [["Cr", "4c", 0.0205, 0.25, 0.1838], ["Co", "4c", 0.1485, 0.25, 0.5598], ["Si", "4c", 0.2715, 0.25, 0.877]], "relaxed_in": "r²SCAN", "starting_structure": "a calculated one from the Materials Project"}, "ground_state": {"method": "r²SCAN", "program": "dft", "energy_above_hull_meV_per_atom": 0, "magnetic_order": "antiferromagnetic"}, "notes_on_the_results": {"notes": ["Relaxing moves the nearest atoms: 4 Si by 0.01 to 0.18 Å inwards; 1 Cr by 0.03 Å inwards; 2 Co by 0.06 Å outwards.", "It has a net moment of 0.72 μB. This cell's electrons don't divide between the spins in whole numbers, as a lone defect's would, so its moment is unsure. The crystal's gap in r²SCAN is 0.36 eV, and the vacancy leaves 2.0 empty states in it, about 0.1 eV above the valence band.", "A learned potential (PET-OMat) gave DFT its first guess, and found no other low minimum by pushing the atoms around this vacancy."]}, "run_times": {"this_property": ["The learned potential PET-OMat, relaxations of a supercell with a vacancy (95 atoms, 1 defect position): 28 s on 16 vCPUs (AMD EPYC).", "r²SCAN relaxation in a fixed cell, 2 runs (2×2×2 k-mesh, spin-polarised): 84 s (96 atoms, 5 steps) and 2.0 min (95 atoms, 6 steps) on 16 vCPUs (AMD EPYC).", "r²SCAN single point, 4 runs (spin-polarised): from 11 s (12 atoms, 360 k-points) to 3.9 min (95 atoms, 45 k-points) on 16 vCPUs (AMD EPYC), summing to 6.1 min.", "r²SCAN single point (12 atoms, 64 k-points, spin-polarised): 19 s on 4 vCPUs (AMD EPYC).", "Together these used 2.7 vCPU-hours.", "Its runs, timed or not, include those on the perfect crystal, but not any shared ones behind its element's energy."]}}